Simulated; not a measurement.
{"formula": "Ag8Te2S", "space_group": "C2/m", "property": "relaxed structure and formation energy", "method": {"name": "r²SCAN", "program": "dft", "known_error": "On compounds other than oxides and halides in our tests, it missed measured formation enthalpies by 0.06 eV per atom and volumes by 1.6% on average. Its competing phases and elements may have used any of our builds. Put on one zero, their energies agreed within 0.13 meV per atom in nine of ten, but about one magnetic run in fifty ended in another state."}, "notes": ["A learned potential took the relaxation's first steps, and DFT finished it. No distortion of lower symmetry was looked for, except any that an order of spins or orbitals brings, so the crystal may be unstable against one.", "The values with spin–orbit coupling rest on a further run, with no atom moved. All the others leave it out.", "The hull is built from a list of measured and predicted phases of these elements, in the same method. Most of those were relaxed by a learned potential and then loosely by DFT, which in a few left the potential's cell as it was.", "In our tests the cohesive energies of 22 transition metals missed by 0.4 eV per atom on average, and a compound carries its elements' errors in proportion.", "The states at the Fermi level are averaged over about 0.1 eV.", "A label such as Ag1 counts that element's sites, in the structure's order.", "The formation energy is relative to fcc Ag, trigonal Te and orthorhombic S₈.", "Our list of phases has no other structure of this formula, so none was compared."], "structure": {"cell": {"a": 16.725, "b": 4.719, "c": 5.951, "beta": 91.44}, "sites": [["Ag", "4i", 0.1368, 0, 0.7659], ["Ag", "4i", 0.1428, 0, 0.2355], ["Ag", "4i", 0.296, 0, 0.9992], ["Ag", "4i", 0.4977, 0, 0.2539], ["Te", "4i", 0.3513, 0, 0.4995], ["S", "2a", 0, 0, 0]], "relaxed_in": "r²SCAN", "before_relaxation": {"source": "a calculated one from the Alexandria database", "space_group": "C2/m", "cell": {"a": 16.534, "b": 4.789, "c": 5.989, "beta": 92.55}, "sites": [["Ag", "4i", 0.1338, 0, 0.7611], ["Ag", "4i", 0.1437, 0, 0.2403], ["Ag", "4i", 0.2984, 0, 0.9984], ["Ag", "4i", 0.496, 0, 0.2533], ["Te", "4i", 0.3479, 0, 0.4985], ["S", "2a", 0, 0, 0]]}}, "values": {"formation_energy_eV_per_atom": 0.008, "energy_above_hull_meV_per_atom": 98, "cohesive_energy_eV_per_atom": 2.76, "band_gap_eV": 0.0, "states_at_fermi_level_per_eV_per_atom": 0.29, "unenhanced_sommerfeld_coefficient_mJ_per_K2_per_mol_of_atoms": 0.67, "density_g_per_cm3": 8.13, "volume_Å3_per_atom": 21.34, "magnetic_order": "none", "formation_energy_with_spin_orbit_eV_per_atom": 0.012, "band_gap_with_spin_orbit_eV": 0.0, "states_at_fermi_level_with_spin_orbit_per_eV_per_atom": 0.28, "dimensions_of_bonding": 3, "is_polar": false, "nearest_neighbours_Å": {"Ag–S": 2.71, "Ag–Ag": 2.79, "Ag–Te": 2.84}, "neighbours": {"Ag1": "1 S at 2.71 Å, 7 Ag at 2.79 to 3.26 Å and 2 Te at 2.85 Å", "Ag2": "1 S at 2.74 Å, 7 Ag at 2.79 to 3.39 Å and 2 Te at 2.84 Å", "Ag3": "8 Ag at 2.82 to 2.97 Å and 2 Te at 3.09 and 3.14 Å", "Ag4": "2 S at 2.80 Å, 2 Te at 2.88 and 2.89 Å and 6 Ag at 2.93 to 3.39 Å [AgS₂Te₂ tetrahedron, angles 104 to 119°]", "Te": "8 Ag at 2.84 to 3.14 Å", "S": "8 Ag (2 at 2.71, 2 at 2.74 and 4 at 2.80 Å) [SAg₈ cube]"}, "lowest_mixture_of_other_formulas": [{"formula": "Ag2Te", "space_group": "P2_1/c", "share_of_atoms": 0.545, "formation_energy_eV_per_atom": -0.103, "structure_is_from": "our own calculations"}, {"formula": "Ag2S", "space_group": "Cmcm", "share_of_atoms": 0.273, "formation_energy_eV_per_atom": -0.125, "structure_is_from": "the Materials Project"}, {"formula": "Ag", "share_of_atoms": 0.182}], "energy_above_that_mixture_meV_per_atom": 98}, "notes_on_the_results": {"notes": ["Through their 2 Te and 1 S, Ag1 and Ag2 each share edges with 3 Ag, and corners with 15 Ag (Ag–S/Te–Ag 59 to 180°). Through its 2 Te, Ag3 shares corners with 14 Ag (Ag–Te–Ag 59 to 145°). Through its 2 Te and 2 S, Ag4 shares edges with 6 Ag, and corners with 16 Ag (Ag–Te/S–Ag 75 to 180°).", "No lower state came from starting with parallel spins."]}, "run_times": {"relaxation_and_ground_state": ["The learned potential PET-MAD, first guess at the structure, which DFT may not use (11 atoms): 12 s on 4 vCPUs (AMD EPYC).", "r²SCAN single point, 2 runs (11 atoms): 25 s (162 k-points, light settings) and 29 s (48 k-points, spin-polarised) on 4 vCPUs (Intel Xeon).", "r²SCAN single point, 3 runs (11 atoms): from 15 s (162 k-points, spin-polarised, light settings) to 19 s (392 k-points) on 16 vCPUs (Intel Xeon), summing to 51 s.", "r²SCAN relaxation, 2 runs (11 atoms, 192 k-points): 32 s (10 steps) and 44 s (9 steps) on 16 vCPUs (Intel Xeon).", "r²SCAN single point with band energies (11 atoms, 216 k-points, bands at 276 k-points): 29 s on 16 vCPUs (Intel Xeon).", "r²SCAN single point with density of states (11 atoms, 100 k-points, 800-point k-mesh for the density of states): 13 s on 16 vCPUs (Intel Xeon).", "r²SCAN+SOC single point with density of states (11 atoms, 100 k-points, 800-point k-mesh for the density of states): 1.8 min on 16 vCPUs (Intel Xeon).", "Together these used 78 vCPU-minutes."]}}